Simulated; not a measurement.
{"formula": "CrSe", "space_group": "P6_3/mmc", "property": "band gap", "method": {"name": "HSE06, without phonons or spin–orbit coupling", "program": "dft", "known_error": "In our tests HSE06 and r²SCAN disagreed on which magnets are half-metals, as on Co₂MnSi and Co₂FeSi, and we have no test of one spin's gap against measurement."}, "notes": ["HSE06 exaggerates a metal's splitting of the spins, and can make a half-metal of one that really has no such gap, or no moments.", "The calculation keeps the crystal's symmetry, so it could miss a gap that needs orbitals or charges to order, or atoms to pair.", "The remaining notes are on the crystal's structure and ground state.", "A real form can lie above another if it is made at high pressure or temperature. DFT can also misrank two forms, as r²SCAN puts rutile above anatase, and hcp Co above bcc.", "Without a U, r²SCAN can turn an insulating sulfide or selenide with moments into a metal, as r²SCAN did GaV₄S₈ in our tests, though most such metals had no gap in HSE06 either.", "r²SCAN can give a metal moments that are too large, or that the real one lacks, and can choose the wrong order.", "r²SCAN's large moments on Cr made several metals' volumes over 5% too large in our tests.", "r²SCAN puts the magnetic metals Cr, Fe and Co too low in energy beside many of their compounds, so this crystal's energy above the hull may be too high."], "caution": "The crystal's structure or ground state is in some doubt; see the notes after the results.", "values": {"band_gap_eV": 0.0, "gap_of_one_spin_eV": 2.9}, "structure": {"cell": {"a": 3.779, "c": 6.226}, "sites": [["Cr", "2a", 0, 0, 0], ["Se", "2c", "1/3", "2/3", 0.25]], "relaxed_in": "r²SCAN", "starting_structure": "a measured one from the Crystallography Open Database"}, "ground_state": {"method": "r²SCAN", "program": "dft", "energy_above_hull_meV_per_atom": 38, "band_gap_eV": 0.0, "magnetic_order": "ferromagnetic"}, "notes_on_the_results": {"notes": ["It is a half-metal in HSE06: the minority spin has a gap of 2.90 eV, with the Fermi level about 2.1 eV above the gap's lower edge.", "In r²SCAN it is a half-metal too.", "The remaining notes are on the crystal's structure and ground state.", "Its volume ends 7% larger than in the measured structure from which it began, which is beyond the usual error.", "Another structure of this formula, one built by analogy with a form of MnSe, in space group Fm-3m, lies 9 meV per atom below the crystal.", "The Cr ions lie on a symmetry axis and, by a rough count from the net moment, may have their d level partly filled, and no run started from a Jahn–Teller distortion that alternates from ion to ion. So r²SCAN could have missed a gap that needs such a distortion, or an order of the orbitals or charges."]}, "run_times": {"this_property": ["HSE06 single point with band energies, 2 runs (4 atoms, 245 k-points, bands at 10 k-points, spin-polarised): 1.9 to 2.4 min each on 16 vCPUs (AMD EPYC).", "PBEsol+U single point, 6 runs (4 atoms, 48 k-points, spin-polarised): 4 to 7 s each on 4 vCPUs (AMD EPYC), summing to 35 s.", "PBEsol+U search for the lowest filling of the orbitals (4 atoms, 48 k-points, spin-polarised, light settings): 8 s on 4 vCPUs (AMD EPYC).", "Together these used 71 vCPU-minutes."]}}